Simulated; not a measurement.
{"formula": "Ni3Pd2Pt6", "space_group": "P-1", "property": "magnetic ground state among collinear orders", "method": {"name": "r²SCAN", "program": "dft", "known_error": "On metals of V to Ni other than oxides and halides in our tests, it told rightly whether a magnet has a net moment or is an antiferromagnet in 82 of 96, made strong magnets' net moments 14% too large on average, and gave moments to 13 of 22 that have no magnetic order. Its competing phases and elements may have used any of our builds. Put on one zero, their energies agreed within 0.13 meV per atom in nine of ten, but about one magnetic run in fifty ended in another state."}, "notes": ["The moments are spins alone, and a site's is that within a sphere whose radius is about 0.4 of its atom's shortest bond.", "A label such as Ni1 counts that element's sites, in the structure's order.", "The values with spin–orbit coupling rest on a further run, with no atom moved and the spins started along c. All the others leave it out.", "Moments that are too large can reverse the polarisation's sign, as they do in iron.", "In our tests r²SCAN made most magnetic metals' net moments too large, a few by over half. A weak moment can be several times too large, and even a large one may not be real."], "caution": "Some of these results are doubtful; see the notes after them.", "values": {"magnetic_order": "ferromagnetic", "kind_of_order_is_decided_in_this_method": true, "net_moment_μB_per_formula_unit": 5.84, "magnetisation_T": 0.43, "site_moments_μB": {"Ni1": 1.14, "Ni2": 1.12, "Pd": 0.31, "Pt1": 0.38, "Pt2": 0.38, "Pt3": 0.32}, "spin_polarisation_at_fermi_level_percent": -55, "with_spin_orbit": {"sizes_of_spin_moments_μB": {"Ni": 1.09, "Pd": 0.27, "Pt": 0.31}, "net_spin_moment_μB_per_formula_unit": 5.38}, "without_it_on_the_same_k_points": {"sizes_of_spin_moments_μB": {"Ni": 1.12, "Pd": 0.3, "Pt": 0.35}, "net_spin_moment_μB_per_formula_unit": 5.75}, "list_of_orders": [{"order": "parallel spins", "energy_meV_per_magnetic_atom": 0}, {"order": "spins opposed in none of the Ni2–Ni2 pairs at 2.70 Å, none of the Ni1–Ni2 pairs at 2.73 Å, all of the Ni2–Ni2 pairs at 3.87 Å and none at 4.63 Å", "energy_meV_per_magnetic_atom": 52}, {"order": "spins opposed in none of the Ni2–Ni2 pairs at 2.70 Å, half of the Ni1–Ni2 pairs at 2.73 Å, none of the Ni2–Ni2 pairs at 3.87 Å and none at 4.63 Å", "energy_meV_per_magnetic_atom": 60}, {"order": "spins opposed in all of the Ni2–Ni2 pairs at 2.70 Å, none of the Ni1–Ni2 pairs at 2.73 Å, none of the Ni2–Ni2 pairs at 3.87 Å and all at 4.63 Å", "energy_meV_per_magnetic_atom": 64}]}, "structure": {"cell": {"a": 4.69, "b": 6.063, "c": 6.113, "alpha": 107.61, "beta": 104.94, "gamma": 96.72}, "sites": [["Ni", "1a", 0, 0, 0], ["Ni", "2i", 0.3614, 0.2757, 0.4536], ["Pd", "2i", 0.4653, 0.0838, 0.8142], ["Pt", "2i", 0.0904, 0.8209, 0.3675], ["Pt", "2i", 0.1817, 0.6398, 0.7253], ["Pt", "2i", 0.2734, 0.4503, 0.0952]], "relaxed_in": "r²SCAN", "starting_structure": "a calculated one from the Alexandria database"}, "ground_state": {"method": "r²SCAN", "program": "dft", "energy_above_hull_meV_per_atom": 64}, "notes_on_the_results": {"notes": ["By their coarse meshes of k-points, the list's energies can be several meV off.", "The polarisation is averaged over about 0.1 eV, and is negative since it favours the minority spin.", "This is the lowest state found from 19 collinear starts. The list's distances and energies, per Ni, are from rougher runs with fewer k-points, on the structure relaxed from parallel spins. With the two compared states relaxed and with the full k-points, the best other state lies 52 meV per Ni higher. The list leaves out further states, from +62 up."]}}